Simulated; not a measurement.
{"formula": "CsLa(SO4)2", "space_group": "P2_1/c", "property": "orbital make-up of the electronic states", "method": {"name": "r²SCAN, with Löwdin's projections of the states", "program": "our DFT code", "known_error": "In our tests on 61 crystals, our DFT code and VASP agreed within 0.05 eV on a centre and 1 point on a share nine times in ten, but another choice of orbitals often changes a share by 10 to 60% of itself, and typically moves a centre by 0.1 eV, or by 0.3 for an early metal's d and 0.7 for a metal's p."}, "notes": ["Our DFT code projects the states on free atoms' orbitals, made orthogonal by Löwdin's method, and our own script averages over energy, so counts and shares are approximate.", "A shell's centre is the mean energy of the middle 80% of its filled states, over all its element's atoms, and its marks are the means around their 10% and 90% points. Its count includes its share of the bonds, so a formally empty shell has one too.", "What a shell has below the lowest energy that is counted, as in the 2s bands of N, O and F, is left out, so its count can be short.", "Energies are from the valence-band top, and states are counted down to −12 eV, or −17 for Cs 5p. A shell may have gaps between its marks, so its centre is a mean and needn't be a level. Weight in a distant band can pull a mark far out, and the centre too.", "The shares of the highest filled and the lowest empty state are means over any states that are degenerate with them. Those within 0.3 eV can differ, since a flatter band nearby can outweigh that state.", "The rest of the states lies in shells that aren't named, such as most elements' outer s, or in no orbital, as between the atoms. Most metals' empty p shells aren't projected on, so their neighbours' counts and shares take in part of that weight.", "The empty d shell of Cs isn't projected on, so the other atoms' shares take in part of that weight.", "The d shell of La is wide enough to take in part of the neighbours' states, so its weight in the filled states can be too high.", "The f shell of La is empty in the free atom, so its count is mixed in from other states, and its weight in the filled states depends much on the projection.", "r²SCAN puts the empty f levels of La too low, so their share of the lowest empty states can be too high.", "These states are calculated without spin–orbit coupling, which would split Cs 5p.", "The remaining notes are on the crystal's structure and ground state.", "The gap in r²SCAN is typically 20 to 30% too narrow, by our tests."], "values": {"filled_shells": {"Cs 5p": {"electrons_per_atom": 6.0, "centre_eV": -5.16, "lower_mark_eV": -5.7, "upper_mark_eV": -4.2}, "La 5d": {"electrons_per_atom": 1.1, "centre_eV": -3.61, "lower_mark_eV": -7.0, "upper_mark_eV": -0.7}, "La 4f": {"electrons_per_atom": 0.2, "centre_eV": -2.06, "lower_mark_eV": -6.1, "upper_mark_eV": -0.3}, "S 3p": {"electrons_per_atom": 1.2, "centre_eV": -5.89, "lower_mark_eV": -6.3, "upper_mark_eV": -4.4}, "O 2p": {"electrons_per_atom": 4.8, "centre_eV": -2.59, "lower_mark_eV": -6.3, "upper_mark_eV": -0.3}}, "shares_within_0.3_eV_of_the_valence_band_top_percent": {"O 2p": 98, "La 5d": 1, "the rest": 1}, "shares_within_0.3_eV_of_the_conduction_band_bottom_percent": {"La 4f": 97, "La 5d": 1, "O 2p": 1, "the rest": 1}, "shares_of_the_highest_filled_state_percent": {"O 2p": 99, "the rest": 1}, "shares_of_the_lowest_empty_state_percent": {"La 4f": 99, "the rest": 1}}, "structure": {"cell": {"a": 7.975, "b": 5.522, "c": 18.755, "beta": 113.56}, "sites": [["Cs", "4e", 0.0221, 0.2309, 0.3849], ["La", "4e", 0.4944, 0.687, 0.3632], ["S", "4e", 0.2965, 0.2336, 0.2535], ["S", "4e", 0.3483, 0.7566, 0.5213], ["O", "4e", 0.215, 0.0552, 0.7766], ["O", "4e", 0.2222, 0.2113, 0.1679], ["O", "4e", 0.2394, 0.5625, 0.5374], ["O", "4e", 0.264, 0.0095, 0.2886], ["O", "4e", 0.3, 0.7208, 0.9369], ["O", "4e", 0.3112, 0.5083, 0.0506], ["O", "4e", 0.457, 0.1882, 0.9369], ["O", "4e", 0.4981, 0.2185, 0.7809]], "relaxed_in": "r²SCAN", "starting_structure": "a measured one from the Crystallography Open Database"}, "ground_state": {"method": "r²SCAN", "program": "our DFT code", "energy_above_hull_meV_per_atom": 0, "magnetic_order": "none"}, "notes_on_the_results": {"notes": ["The highest energy at which Cs 5p holds most of the states is −4.84 eV, and the next band begins 1.35 eV above that."]}, "run_times": {"this_property": ["Our DFT code, r²SCAN single point with density of states (48 atoms, 60 k-points, 280-point k-mesh for the density of states): 3.0 min on 16 vCPUs (AMD EPYC)."]}}